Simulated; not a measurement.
{"formula": "AgBiSnTe3", "space_group": "P2_1/m", "property": "spin–orbit splittings at the band edges", "method": {"name": "r²SCAN with spin–orbit coupling", "program": "dft", "known_error": "In our tests on 11 semiconductors with no atom heavier than tellurium, r²SCAN's split-off energies were typically 5% under the measured ones (in Carrier and Wei, arXiv:cond-mat/0403409), while its gaps are usually too narrow, and its spin splittings have had only one test against measurement (Sakano et al., arXiv:1205.3005)."}, "notes": ["The bands, and so the gap, were made self-consistent with spin–orbit coupling, with no atom moved.", "The crystal has an inversion, which with time reversal keeps every level twofold, so no band's spins are split.", "Coordinates of k are in the reciprocal axes of the conventional cell.", "The remaining notes are on the crystal's structure and ground state.", "The ground state's two gaps alone don't show whether spin–orbit coupling has inverted the bands.", "r²SCAN+rVV10 puts Cu's and Ag's filled d levels too high, so such a compound's gap is typically 0.6 to 1.1 eV too narrow, and can close.", "With spin–orbit coupling a gap in r²SCAN+rVV10 is usually too narrow, unless the bands are inverted, so it needn't be nearer the real one than the gap without."], "caution": "Some of these results are doubtful; see the notes after them.", "values": {"r²SCAN_gap_without_the_coupling_eV": 0.65, "r²SCAN_gap_with_the_coupling_eV": 0.39, "valence_top_at": "near k = (0.04, 0.06, −0.08)", "conduction_bottom_at": "near k = (0.02, 0.5, 0.27)", "valence_spin_splitting_meV": 0, "valence_spin_splitting_coefficient_α_eV_Å": 0, "conduction_spin_splitting_meV": 0, "conduction_spin_splitting_coefficient_α_eV_Å": 0}, "structure": {"cell": {"a": 8.696, "b": 4.34, "c": 9.998, "beta": 101.58}, "sites": [["Ag", "2e", 0.0698, 0.25, 0.0822], ["Bi", "2e", 0.6797, 0.25, 0.6425], ["Sn", "2e", 0.1999, 0.25, 0.7872], ["Te", "2e", 0.0738, 0.25, 0.3644], ["Te", "2e", 0.5838, 0.25, 0.3352], ["Te", "2e", 0.729, 0.25, 0.9814]], "relaxed_in": "r²SCAN+rVV10", "starting_structure": "a calculated one from the Alexandria database"}, "ground_state": {"method": "r²SCAN+rVV10", "program": "dft", "energy_above_hull_meV_per_atom": 58, "magnetic_order": "none"}, "notes_on_the_results": {"notes": ["In so narrow a gap the coupling may have inverted the bands, which this calculation doesn't check.", "Without the coupling, neither edge is a threefold level that lies clear of the other bands, so no split-off energy is given."]}, "run_times": {"this_property": ["r²SCAN single point, 2 runs (12 atoms): 11 s (30 k-points) and 23 s (100 k-points) on 4 vCPUs (AMD EPYC).", "r²SCAN single point with band energies, 4 runs (12 atoms, 72 k-points): from 11 s (bands at 30 k-points) to 20 s (bands at 75 k-points) on 16 vCPUs (AMD EPYC), summing to 62 s.", "r²SCAN+SOC single point with band energies (12 atoms, 36 k-points, with a search for the band edges over many further k-points): 27 s on 16 vCPUs (AMD EPYC).", "Together these used 26 vCPU-minutes."]}}